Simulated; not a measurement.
{"fragment": "BH3", "formula": "BH3", "covered_by": "O*, 9 in the cell, or 8.0 a nm²", "face": "Mo(110)", "about": "Part of a network of reactions for the thermal atomic layer deposition of Mo on itself. The slab was cut from the crystal at rev-vdW-DF2's lattice (a = 3.149 Å), and is 6.7 Å thick, with its lowest 50% of atoms held. In rev-vdW-DF2's tests of this slab with Cl, CO and an adatom, a finer k-mesh than the energies' moved an energy of adsorption by up to 0.03 eV (1.5%), a wider cell (where the site was the same) by 0.02 eV (0.8%), and more held layers by 0.02 eV (0.9%), where the percentages are of those energies' mean size. ", "method": "Plane-wave PAW DFT in our DFT code. rev-vdW-DF2 made the structures and vibrations, from starts that learned potentials proposed, and r²SCAN+rVV10, optB88-vdW and RPBE are single points on those structures. optB88-vdW is close kin to rev-vdW-DF2, so their agreement shows little. RPBE has no dispersion, so it binds large fragments too weakly, to the slab and to each other. A star marks what is adsorbed. Energies are electronic, with no zero-point energy unless they say so. PET-MAD ran with D3 dispersion. The slab is Mo64, with its lowest 32 atoms held, in a cell of 1.12 nm² by 22.5 Å, with a dipole correction. Its k-mesh is 2×2 shifted for structures and 3×3 for energies, which are extrapolated from a Gaussian smearing of 0.2 eV. Each energy had a search for lower electronic states. rev-vdW-DF2's also tested for a magnet, and the other methods have spin only where it found one. In a bond or a structure the slab's atoms are marked (s) and the layer's (l), and z is from the slab's highest atom under the layer alone. Atoms count as bonded within 1.22 times the sum of their covalent radii plus 0.1 Å, and hollows of different stacking aren't told apart. Wavenumbers are with the slab held still, so by the reduced mass the stretch of a bond to one of its atoms is too low, by up to about half where that atom is much the lighter. The layer is held still too, so the stretch of a heavy atom's bond to one of its light atoms can be several times too low. The layer's copies are spectators, and whatever the equation names is added to them. Every structure has that same count, which stay whole on the slab but are arranged anew, and its energy is taken against the layer alone, as its own search arranged it, which needn't be the lowest way. What is added can squeeze the spectators into the rest of a small cell, which can cost more than on a wide face at this coverage. Only a metal atom that is added, bare or in a complex, may bond to spectators, and not if one of its ligands is their like. Any other bond to one counts as another species, and so as another step. Whether such a layer would form, or last at a process's temperature, isn't tested here.", "the_layer_alone_in_rev-vdW-DF2": {"copies_by_their_bonds": {"O to 3 Mo": 9}}, "known_errors": ["Against 9 binding energies of H, O and small molecules on Ru, Rh and Ir, derived from measurements, the mean absolute error was 0.33 eV (29% of the mean size) in rev-vdW-DF2, 0.49 (43%) in r²SCAN+rVV10, 0.33 (29%) in optB88-vdW and 0.29 (25%) in RPBE. In rev-vdW-DF2, all of them were too strong. RPBE's error is mostly that of NH₃ and two alkanes, which it binds too weakly or not at all. In rev-vdW-DF2, 7 differences between them of over 0.2 eV (0.61 on average) were 25% off, and 100% had the right sign. So rev-vdW-DF2 missed our pass mark (0.2 eV and 25%, with differences under 50% off and 85% right in sign). Trends between faces are barely tested. No measured case had a halogen, a precursor or a large ligand, or was on Mo or a compound.", "That check is of clean faces. Among spectators only two values were checked, water's binding among O on Ru and CO's barrier to burning among O on Rh (with 0.44 of a layer, against the measured 0.5), and the mean absolute error was 0.18 eV (20% of the mean size) in rev-vdW-DF2, 0.33 (37%) in r²SCAN+rVV10, 0.18 (21%) in optB88-vdW and 0.27 (30%) in RPBE. These are too few for a pass.", "A lower arrangement may exist. A fragment that is no step's reactant has seldom had such a start.", "Of 161 random states and tops on covered faces, a search twice as long from another seed found one lower by over 0.1 eV for 29 (18%), by 1.12 eV at most, and only a higher one for 25. It found one for 1 of the 2 that had none.", "In 14 random cases with no spin in the narrower cells, VASP's r²SCAN+rVV10 gave the saddles' heights over their two ends within 0.008 eV of this program's on average (1.0% of their mean size), and 0.04 eV at worst."], "search": "The learned potential PET-MAD relaxed 72 starts, and then 32 changes to the lowest. Some were set aside, as it bonded to a spectator (16 starts). Another learned potential relaxed the lowest again. DFT relaxed 4 of the proposed structures.", "reaction": "BH3(g) → BH3*", "its_energy_eV": {"covered": {"rev-vdW-DF2": -2.06, "r²SCAN+rVV10": -2.25, "optB88-vdW": -1.86, "RPBE": -1.43, "range": "0.82 eV, 43% of their mean size (0.39 eV without RPBE)", "signs": "agree"}, "clean": {"rev-vdW-DF2": -2.97, "r²SCAN+rVV10": -3.18, "optB88-vdW": -2.81, "RPBE": -2.44}}, "rise_from_the_clean_face_eV": {"rev-vdW-DF2": 0.91, "r²SCAN+rVV10": 0.94, "optB88-vdW": 0.95, "RPBE": 1.01, "range": "0.10 eV, 10% of their mean size (0.04 eV without RPBE)", "signs": "agree"}, "in_rev-vdW-DF2": {"bonded": "B to 3 Mo; H to 1 Mo (×3)", "bonded_on_the_clean_face": "B to 3 Mo; H to 1 Mo (×3)", "bonds_to_the_slab_Å": {"B1–Mo(s)": [2.26, 2.34, 2.39], "H2–Mo(s)": [2.17], "H3–Mo(s)": [1.99], "H4–Mo(s)": [2.01]}, "own_bonds_Å": {"B1–H2": 1.24, "B1–H3": 1.27, "B1–H4": 1.27}, "bader_charge_e": -0.61, "bader_charges_e": {"B1": 0.91, "H2": -0.52, "H3": -0.48, "H4": -0.52}, "work_function_eV": {"the_layer_alone": 5.43, "with_it": 5.49}, "wavenumbers_cm-1": "278 367 429 481 552 737 956 1041 1172 2020 2068 2237", "to_the_nearest_spectators_Å": ["H3–O(l) 2.37", "H2–O(l) 2.63", "H4–O(l) 2.80"], "structure_Å": "B1 0.00 0.00 1.41; H2 -0.10 -1.13 1.91; H3 -0.95 0.73 1.82; H4 1.10 0.56 1.70; Mo(s) -0.52 -1.74 -0.13; Mo(s) -1.56 0.94 -0.06; Mo(s) 1.17 0.94 -0.28; O(l) -3.03 -0.07 1.01; O(l) -2.03 -2.67 1.00; O(l) 3.46 -0.78 1.00"}, "run_times": ["a search for a fragment's layers with the learned potential PET-MAD (89 atoms): 1,288 s on 16 vCPUs (AMD EPYC).", "anneals by molecular dynamics, and relaxations with a learned potential, and not DFT (73 atoms): 126 s on one shared H100.", "relaxations with a learned potential, and not DFT, 2 runs (73 to 77 atoms): 1 s each on one shared H100.", "rev-vdW-DF2 relaxation of a slab in our DFT code, 9 runs (73 to 77 atoms): 36 to 235 s each on 16 vCPUs (AMD EPYC, Intel Xeon).", "rev-vdW-DF2 single point on a slab in our DFT code, with a search for lower electronic states, 3 runs (73 to 77 atoms): 18 to 302 s each on 16 vCPUs (AMD EPYC).", "a search for a fragment's poses with the learned potential PET-MAD (68 atoms): 85 s on 16 vCPUs (AMD EPYC).", "a search for a fragment's poses among spectators with the learned potential PET-MAD (77 atoms): 162 s on 16 vCPUs (AMD EPYC).", "r²SCAN+rVV10 single point on a slab in our DFT code, with a search for lower electronic states, 2 runs (73 to 77 atoms): 95 to 304 s each on 16 vCPUs (AMD EPYC, Intel Xeon).", "optB88-vdW single point on a slab in our DFT code, with a search for lower electronic states, 2 runs (73 to 77 atoms): 36 to 129 s each on 16 vCPUs (AMD EPYC, Intel Xeon).", "RPBE single point on a slab in our DFT code, with a search for lower electronic states, 2 runs (73 to 77 atoms): 32 to 94 s each on 16 vCPUs (AMD EPYC, Intel Xeon).", "rev-vdW-DF2 force constants of an adsorbate by finite differences in our DFT code (77 atoms): 853 s on 16 vCPUs (Intel Xeon)."]}